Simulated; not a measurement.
{"formula": "Rh8Zn5B4", "space_group": "Cmmm", "property": "surface energy and work function", "of": {"face": "(1 1 0)", "terminations": ["Zn, with B at 0.29 Å beneath it as cut", "Rh, with Zn at 0.66 Å beneath it as cut"]}, "method": {"name": "r²SCAN on a slab", "program": "dft", "known_error": "In our r²SCAN tests, work functions were 0.2 eV too low on average and up to 0.7 (37 faces of 16 crystals), and five elements' mean surface energies within 21% of measurement; compounds' are untested."}, "notes": ["The surface stress is rough: in our test on one face of a metal, it went from 0.8 to 1.9 N/m with the mesh and the thickness.", "The cut breaks 29.8 Rh–Zn (2.57 to 2.70 Å), 11.2 Rh–Rh (2.79 to 3.02 Å), 7.4 Rh–B (2.20 Å), 7.4 Zn–B (2.65 to 2.72 Å) and 3.7 Zn–Zn (2.98 Å) bonds per nm², for the two new faces together.", "The slab's two sides differ, so its energy and stress are their means, and any pair of numbers is in the order of the terminations.", "The slab is bare and stoichiometric. A learned potential (PET-OMat) chose its cut and starting positions, from which r²SCAN relaxed it, with its middle held. A reconstruction may have been missed, and no other thickness was tried."], "values": {"mean_surface_energy_J_per_m2": 1.87, "work_function_eV": [4.29, 4.43], "mean_tensile_surface_stress_averaged_over_directions_N_per_m": 1.2, "outer_atoms_move_out_from_slab_middle_A": [{"Zn": -0.18}, {"Rh": -0.12}]}, "structure": {"cell": {"a": 8.422, "b": 16.947, "c": 2.838}, "sites": [["Rh", "4e", 0.25, 0.25, 0], ["Rh", "4i", 0, 0.1219, 0], ["Rh", "8p", 0.1736, 0.4072, 0], ["Zn", "2c", 0.5, 0, 0.5], ["Zn", "4h", 0.1466, 0, 0.5], ["Zn", "4j", 0, 0.304, 0.5], ["B", "8q", 0.1879, 0.155, 0.5]], "relaxed_in": "r²SCAN", "starting_structure": "a calculated one from the Materials Project", "slab": {"atoms": 34, "thickness_A": 15.1, "surface_cell": {"a": 2.84, "b": 9.46, "gamma": 90.0}}}, "ground_state": {"method": "r²SCAN", "program": "dft", "energy_above_hull_meV_per_atom": 5, "magnetic_order": "none"}, "notes_on_the_results": {"notes": ["Another cut of this face gives 1.86 J/m², as the mean of its two sides."]}, "run_times": {"this_property": ["The learned potential PET-OMat, first guess at the structure, which DFT may not use (17 atoms): 8 s on 4 vCPUs (AMD EPYC).", "The learned potential PET-OMat, screening and relaxations of candidate slabs, 3 runs (at most 112 atoms): from 1.9 min (1 face) to 5.6 min (13 faces) on 16 vCPUs (AMD EPYC), summing to 9.3 min.", "r²SCAN relaxation in a fixed cell, 6 runs (cell with vacuum): from 45 s (34 atoms, 65 k-points, 5 steps) to 99 s (68 atoms, 39 k-points, 6 steps) on 16 vCPUs (AMD EPYC), summing to 7.7 min.", "r²SCAN single point, 10 runs: from 34 s (17 atoms, 1,120 k-points) to 2.2 min (51 atoms, 80 k-points, cell with vacuum) on 16 vCPUs, summing to 12 min.", "Together these used 7.9 vCPU-hours.", "These runs were for 6 cuts of its faces together."]}}